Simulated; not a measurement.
{"formula": "Sr2AuAs", "space_group": "Fm-3m", "property": "band gap under pressure", "method": {"name": "r²SCAN+rVV10, from cells of slightly less and more volume with the shape and atoms relaxed, at 0 K", "program": "dft", "known_error": "In our tests of r²SCAN on nine mostly stiff crystals without moments, the gap's dE/d ln V was on average 1.0 eV from the measured one and its dE/dP 7 meV per GPa, though a soft crystal's error per GPa can be many times that."}, "notes": ["The slopes leave out spin–orbit coupling, which can change them."], "caution": "Some of these results are doubtful; see the notes after them.", "values": {"gap_slope_with_pressure_meV_per_GPa": -18.4, "gap_slope_with_log_volume_eV": 0.91, "least_direct_gap_slope_with_log_volume_eV": -1.48, "hydrostatic_bulk_modulus_GPa": 49.2}, "structure": {"cell": {"a": 7.561}, "sites": [["Sr", "8c", 0.25, 0.25, 0.25], ["Au", "4a", 0, 0, 0], ["As", "4b", 0.5, 0.5, 0.5]], "relaxed_in": "r²SCAN+rVV10", "starting_structure": "a calculated one from the Materials Project"}, "ground_state": {"method": "r²SCAN+rVV10", "program": "dft", "energy_above_hull_meV_per_atom": 37, "band_gap_eV": 0.72, "band_gap_with_spin_orbit_eV": 0.65, "magnetic_order": "none"}, "notes_on_the_results": {"notes": ["With 2% less and more volume (steps of 0.02 in ln V), and the shape and atoms relaxed, the pressure changes by +1.03 and −0.94 GPa, which is a bulk modulus of 49.2 GPa.", "The r²SCAN+rVV10 gap changes by −18 meV when squeezed and by +18 meV when stretched, so dE/d ln V is 0.91 eV and dE/dP is −18.4 meV per GPa.", "The least direct gap changes by +27 meV when squeezed and by −32 meV when stretched, so its dE/d ln V is −1.48 eV and its dE/dP is 30.1 meV per GPa.", "A slope of under 1 eV in the volume is within the method's error, so even its sign is unsure.", "The remaining notes are on the crystal's structure and ground state.", "At its size, the gap in r²SCAN+rVV10 is typically 20 to 40% too narrow, by our tests, and can be under half the real one."]}, "run_times": {"this_property": ["r²SCAN+rVV10 relaxation in a fixed cell, 3 runs (4 atoms, 7×7×7 k-mesh, 1 step): 6 s each on 4 vCPUs (AMD EPYC), summing to 18 s.", "r²SCAN+rVV10 single point with band energies, 3 runs (4 atoms, 6×6×6 k-mesh, bands at 23 k-points): 5 to 6 s each on 4 vCPUs (AMD EPYC), summing to 16 s.", "Together these used 2.3 vCPU-minutes."]}}